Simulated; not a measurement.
{"formula": "V3Rh2Pt3", "space_group": "Immm", "property": "altermagnetism and spin splitting", "method": {"name": "r²SCAN", "program": "dft", "known_error": "Its classing of a given order agreed with a second analysis for all 137 antiferromagnets in our tests, so it is as sure as the calculated order and structure."}, "notes": ["The values leave out spin–orbit coupling.", "The remaining notes are on the crystal's structure and ground state.", "r²SCAN can give a metal moments that are too large, or that the real one lacks, and can choose the wrong order.", "r²SCAN's large moments on V made several metals' volumes over 5% too large in our tests."], "values": {"is_altermagnet": false, "largest_spin_moment_within_a_sphere_μB": 1.63}, "structure": {"cell": {"a": 3.803, "b": 3.881, "c": 15.369}, "sites": [["V", "2a", 0, 0, 0], ["V", "4j", 0.5, 0, 0.365], ["Rh", "4i", 0, 0, 0.2527], ["Pt", "2c", 0.5, 0.5, 0], ["Pt", "4j", 0.5, 0, 0.1221]], "relaxed_in": "r²SCAN", "starting_structure": "a calculated one from the Alexandria database"}, "ground_state": {"method": "r²SCAN", "program": "dft", "energy_above_hull_meV_per_atom": 34, "magnetic_order": "antiferromagnetic"}, "notes_on_the_results": {"notes": ["In the calculated order, spins are opposed in half of the V1–V2 pairs at 2.84 Å and in all of the V1–V1 pairs at 3.80 Å. An element's sites are numbered as they come in the structure. The real crystal's pattern can be another.", "It isn't an altermagnet, since a translation takes one spin's atoms to the other's, which makes the two spins' bands the same at every k-point. None of the orders that were searched is one."]}}